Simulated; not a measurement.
{"formula": "AgF", "space_group": "Fm-3m", "property": "relaxed structure and ground state", "method": {"name": "OFR2", "program": "VASP 6.6.1", "in_general": "The crystal is relaxed with density functional theory in VASP, a plane-wave PAW code, using OFR2, a meta-GGA functional that takes the density's Laplacian in place of the orbitals' kinetic energy, with spin. DFT starts from a learned potential's guess (PET-MAD or PET-OMat) where that lies near the starting structure, and from the starting structure too where the guess goes far. A few collinear magnetic orders are tried wherever a moment survives, and the relaxation keeps the starting symmetry unless such an order lowers it. All this is at 0 K, for perfectly ordered crystals, without zero-point energy, spin–orbit coupling, a Hubbard U or long-range dispersion forces. VASP gives the energies, forces and stresses, and our own optimiser moves the atoms and the cell, with the stress corrected for the finite cutoff. In our tests 14 of 17 magnets with up to four atoms gave a result, for 4 to 38 core-hours each, and most larger ones hadn't after three hours on 16 CPUs. Its stress missed its energy's slope by enough to move the volumes of elemental H, Mn and Fe by 4 to 5%, and its forces on Zr were noisy by up to 0.08 eV/Å. Two elements that it doesn't take here converged in it to energies that seem too low by over 0.1 eV per atom, and a compound could do the same.", "caveats": ["In our tests this functional took one or more elements, which it isn't run on, to energies that seem too low by over 0.1 eV per atom. A compound could do the same."]}, "values": {"volume_Å3_per_atom": 14.58, "density_g_per_cm3": 7.23, "formation_energy_eV_per_atom": -0.913, "band_gap_eV": 0.0, "magnetic_order": "none"}, "structure": {"cell": {"a": 4.885}, "sites": [["Ag", "4a", 0, 0, 0], ["F", "4b", 0.5, 0.5, 0.5]], "relaxed_in": "OFR2", "starting_structure": "a measured one from the Crystallography Open Database", "before_relaxation": {"space_group": "Fm-3m", "cell": {"a": 4.92}, "sites": [["Ag", "4a", 0, 0, 0], ["F", "4b", 0.5, 0.5, 0.5]]}}, "measured": ["Measured at an unlisted temperature: a = 4.920 Å (Wyckoff, Crystal Structures, volume 1, 1963; COD 9008598). The relaxed volume is 2.1% smaller."], "notes_on_the_results": {"notes": ["Relaxed AgF: space group Fm-3m, 2 atoms in the primitive cell, 14.58 Å³ per atom, 7.23 g/cm³", "Neighbours: Ag has 6 F at 2.44 Å [AgF₆ octahedron]. F has 6 Ag at 2.44 Å. The shortest Ag–Ag distance is 3.45 Å.", "Formation energy: −0.913 eV per atom, from fcc Ag (space group Fm-3m) and F₂ molecules.", "Magnetism: no moments. No lower state came from starting with parallel or opposed spins.", "Band gap (OFR2): none, as the valence and conduction bands overlap, by at least 0.54 eV. The density of states at the Fermi level, averaged over about 0.1 eV, is 0.24 per eV per atom."]}, "run_times": {"this_calculation": ["VASP, OFR2 single point, 6 runs (light settings): from 16 s (2 atoms, 8×8×8 k-mesh) to 59 s (4 atoms, 216 k-points, spin-polarised) on 4 vCPUs (AMD EPYC), summing to 3.4 min.", "The learned potential PET-OMat, finite-difference Hessian to precondition DFT's relaxation, 2 runs (2 atoms): 10 s each on 4 vCPUs.", "VASP, OFR2 relaxation, 2 runs (2 atoms): 51 s (12×12×12 k-mesh, 2 steps) and 97 s (15×15×15 k-mesh, 3 steps) on 4 vCPUs (AMD EPYC).", "VASP, OFR2 single point with band energies (2 atoms, 11×11×11 k-mesh, bands at 543 k-points): 95 s on 4 vCPUs (AMD EPYC).", "Together these used 31 vCPU-minutes."]}}